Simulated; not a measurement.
{"formula": "LiScPaS4", "space_group": "Imma", "property": "magnetic ground state among collinear orders", "method": {"name": "r²SCAN", "program": "dft", "known_error": "On compounds of Ce, Yb and the actinides in our tests, it told rightly whether a magnet has a net moment or is an antiferromagnet in 29 of 41, and gave moments to 30 of 43 that have no magnetic order. Its competing phases and elements may have used any of our builds. Put on one zero, their energies agreed within 0.13 meV per atom in nine of ten, but about one magnetic run in fifty ended in another state."}, "notes": ["The moments are spins alone, and a site's is that within a sphere whose radius is about 0.4 of its atom's shortest bond.", "The values with spin–orbit coupling rest on a further run, with no atom moved and the spins started along c. All the others leave it out.", "Few compounds of Pa have been made, so a missing competing phase is likelier than usual.", "A partly filled 5f shell has several states in r²SCAN, and a calculation can end in one that is up to 0.1 eV per atom above the lowest, with another gap and another ranking of the magnetic orders.", "The moments on protactinium are the spins alone, without the orbital moment, which opposes the spin and is usually as large or larger. The real moments on protactinium, and their order, may be quite different, or they may vanish.", "r²SCAN puts the filled 5f levels of protactinium too high and the empty ones too low, so the real gap may be much wider than r²SCAN's."], "caution": "Some of these results are doubtful; see the notes after them.", "values": {"magnetic_order": "ferromagnetic", "kind_of_order_is_decided_in_this_method": false, "net_moment_μB_per_formula_unit": 1.0, "magnetisation_T": 0.07, "site_moments_μB": {"Pa": 0.9}, "with_spin_orbit": {"sizes_of_spin_moments_μB": {"Pa": 0.8}, "net_spin_moment_μB_per_formula_unit": 0.92}, "without_it_on_the_same_k_points": {"sizes_of_spin_moments_μB": {"Pa": 0.9}, "net_spin_moment_μB_per_formula_unit": 1.0}, "list_of_orders": [{"order": "parallel spins", "energy_meV_per_magnetic_atom": 0}, {"order": "spins opposed in all of the Pa–Pa pairs at 4.06 Å and none at 6.63 Å", "energy_meV_per_magnetic_atom": 0.2}, {"order": "spins opposed in none of the Pa–Pa pairs at 4.06 Å and half at 6.63 Å", "energy_meV_per_magnetic_atom": 1.0}, {"order": "spins opposed in half of the Pa–Pa pairs at 4.06 Å and half at 6.63 Å", "energy_meV_per_magnetic_atom": 1.2}]}, "structure": {"cell": {"a": 7.532, "b": 8.119, "c": 10.909}, "sites": [["Li", "4e", 0, 0.25, 0.6369], ["Sc", "4c", 0.25, 0.25, 0.25], ["Pa", "4a", 0, 0, 0], ["S", "8h", 0, 0.0281, 0.2482], ["S", "8i", 0.2442, 0.25, 0.0103]], "relaxed_in": "r²SCAN", "starting_structure": "a calculated one from the Alexandria database"}, "ground_state": {"method": "r²SCAN", "program": "dft", "energy_above_hull_meV_per_atom": 46}, "notes_on_the_results": {"notes": ["By their coarse meshes of k-points, the list's energies can be several meV off.", "The magnetic order is undecided, since the lowest states are too close to rank with confidence. One of them has opposed spins and no net moment, and the values are for another.", "This is the lowest state found from eight collinear starts. The list's distances and energies, per Pa, are from rougher runs with fewer k-points, on the structure relaxed from parallel spins. With the full k-points, and relaxed only where that promised a gain, the best other state lies 0.3 meV per Pa higher. The gap depends on the order: in r²SCAN and on the same k-points, another state, with opposed spins and no net moment, has a gap of 0.25 eV. The list leaves out further states, from +1.3 up."]}}